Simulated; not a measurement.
{"formula": "LiB3O5", "space_group": "Pna2_1", "property": "relaxed structure and ground state", "method": {"name": "BLYP", "program": "dft", "in_general": "The crystal is relaxed with density functional theory in a plane-wave PAW code, using BLYP, a GGA functional, with spin. DFT starts from a learned potential's guess (PET-MAD or PET-OMat) where that lies near the starting structure, and from the starting structure too where the guess goes far. A few collinear magnetic orders are tried wherever a moment survives, and the relaxation keeps the starting symmetry unless such an order lowers it. All this is at 0 K, for perfectly ordered crystals, without zero-point energy, spin–orbit coupling, a Hubbard U or long-range dispersion forces."}, "structure": {"cell": {"a": 8.569, "b": 7.437, "c": 5.3}, "sites": [["Li", "4a", 0.0818, 0.0686, 0], ["B", "4a", 0.01, 0.6658, 0.1262], ["B", "4a", 0.1604, 0.7468, 0.7533], ["B", "4a", 0.1911, 0.4401, 0.9339], ["O", "4a", 0.0602, 0.7981, 0.952], ["O", "4a", 0.0823, 0.5039, 0.1276], ["O", "4a", 0.1115, 0.2925, 0.7862], ["O", "4a", 0.1675, 0.8701, 0.5603], ["O", "4a", 0.2397, 0.5871, 0.7557]], "relaxed_in": "BLYP", "starting_structure": "a measured one from the Crystallography Open Database", "before_relaxation": {"space_group": "Pna2_1", "cell": {"a": 8.444, "b": 7.378, "c": 5.142}, "sites": [["Li", "4a", 0.0872, 0.0667, 0], ["B", "4a", 0.0097, 0.6643, 0.1448], ["B", "4a", 0.1571, 0.7485, 0.7651], ["B", "4a", 0.1943, 0.4432, 0.9481], ["O", "4a", 0.0581, 0.7978, 0.9694], ["O", "4a", 0.0865, 0.5044, 0.152], ["O", "4a", 0.1161, 0.2954, 0.8008], ["O", "4a", 0.1613, 0.8748, 0.5707], ["O", "4a", 0.2388, 0.5903, 0.7646]]}}, "values": {"volume_Å3_per_atom": 9.38, "density_g_per_cm3": 2.35, "formation_energy_eV_per_atom": -2.535, "band_gap_eV": 6.37, "least_direct_gap_eV": 6.37, "magnetic_order": "none"}, "measured": ["Measured at 293 K: a = 8.444 Å, b = 7.378 Å and c = 5.142 Å (Acta Crystallographica B, 1997; COD 2101954). The relaxed volume is 5.4% larger. In the measured cell, the relaxed fractional coordinates put every atom within 0.09 Å of its measured place."], "notes_on_the_results": {"notes": ["Relaxed LiB₃O₅: space group Pna2_1, 36 atoms in the primitive cell, 9.38 Å³ per atom, 2.35 g/cm³", "Neighbours: Li has 4 O at 2.03 to 2.21 Å [LiO₄, with angles of 92 to 139°]. B1 and B2 have 3 O at 1.35 to 1.42 Å. B3 has 4 O at 1.47 to 1.51 Å. O1, O3, O4 and O5 have 2 B at 1.37 to 1.51 Å (119 to 127° apart) and 1 Li at 2.03 to 2.21 Å. O2 has 2 B at 1.35 and 1.47 Å (125° apart). The shortest Li–Li distance is 3.17 Å.", "Formation energy: −2.535 eV per atom, from bcc Li (space group Im-3m), α-rhombohedral B (space group R-3m) and O₂ molecules.", "Magnetism: no moments survive from a start with parallel spins.", "Band gap (BLYP): 6.37 eV, direct, at Γ."]}, "run_times": {"this_calculation": ["The learned potential PET-MAD, first guess at the structure, which DFT may not use (36 atoms): 16 s on 4 vCPUs (Intel Xeon).", "BLYP single point, 2 runs (36 atoms): 34 s (120 k-points) and 71 s (45 k-points, spin-polarised) on 4 vCPUs (Intel Xeon).", "BLYP relaxation (36 atoms, 45 k-points, 11 steps): 47 s on 16 vCPUs (AMD EPYC).", "BLYP single point with band energies (36 atoms, 45 k-points, bands at 55 k-points): 15 s on 16 vCPUs (AMD EPYC).", "BLYP single point with band energies (36 atoms, 45 k-points, bands at 4 k-points): 14 s on 4 vCPUs (AMD EPYC).", "Together these used 26 vCPU-minutes."]}}